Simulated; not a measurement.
{"property": "adsorption energy beyond DFT", "adsorbate": "HfCl4", "adsorbate_name": "hafnium tetrachloride", "adsorbate_formula": "Cl4Hf", "surface": "bare NiSi(010), in the setting Pnma, whose b is the shortest axis", "series": ["Adsorption of compounds of Hf on bare NiSi(010), in the setting Pnma, whose b is the shortest axis, changing the ligands", "Adsorption of the compounds MCl4 on bare NiSi(010), in the setting Pnma, whose b is the shortest axis, changing the central atom M", "Adsorption of HfCl4 on bare silicides and aluminides, changing the compound"], "definition": "The energy of the slab with one adsorbate, less those of the relaxed clean slab and the free adsorbate, so that a negative one means binding. It has no zero-point, thermal or spin–orbit term.", "slab": "The slab was cut from the bulk crystal, with 5 atomic layers. The lowest 2 are held at the bulk's places. Its cell has 40 Ni and 40 Si, and one adsorbate on one side, which is 0.89 per nm².", "structures": "A value beyond DFT is from single points in our DFT code on r²SCAN+rVV10's lattice and structures, and not at its own minimum. The structure with the adsorbate is the lowest found in which it stays whole, from poses that learned potentials proposed. Its Hf is bonded to 2 Ni and 1 Si of the surface; 2 of its Cl are each bonded to 1 Ni of the surface; 1 of its Cl is bonded to 1 Si of the surface.", "methods": {"RPA": "Exact exchange and the RPA's correlation on PBEsol's orbitals, with PAW, cutoffs of 570 eV for the orbitals and 200 eV for the response, and our DFT code's own corrections for that cutoff and for the mesh. It takes the whole slab, without spin, in a cell 24 Å high, with a shifted 2×2 mesh, and the free adsorbate in a box. The slab has Fermi–Dirac smearing of 0.1 eV.", "the functionals": "Plane-wave PAW DFT in our DFT code, with a dipole correction and Gaussian smearing of 0.2 eV, extrapolated to none. r²SCAN+rVV10 relaxed the slabs at a cutoff of 570 eV with a shifted 2×2 mesh, and their energies are single points with a shifted 3×3 mesh. rev-vdW-DF2 and vdW-DF2 each relaxed the lowest structure and its references again, with no search of its own (so a looser form may be lower in it) and with the slab scaled to its own lattice, at 510 eV (570 for vdW-DF2). VASP 6.6.1 repeated the main single points at 600 eV, from two starts of the spins and with a free moment. In at least one of VASP's single points the second start didn't finish, so the first was taken. The free adsorbate is in a box, at Γ with 0.01 eV of smearing. Our DFT code's cutoffs are the middle of a smooth edge, and its single points have its search for lower electronic states. The slab's runs have no spin."}, "known_errors": {"beyond DFT": "This sort of face and adsorbate is unchecked against measurements. In tests of convergence alone, a finer mesh or a higher response cutoff moved the RPA by 0.01 eV (1%) on average.", "the functionals": "This sort of face wasn't checked against measurements. On others r²SCAN+rVV10 mostly bound small adsorbates too strongly, with mean errors of 23% for atoms, radicals and CO on bare metals, 31% for other molecules there and 41% on bare conducting compounds. Against the RPA on its own structures, on Cu, Ru, Mo and TiN, r²SCAN+rVV10 bound molecules more strongly by 0.42 eV on average (44%, in 38 cases), and atoms and radicals by 0.45 eV (12%, in 17). rev-vdW-DF2 did so by 21% and 13%. In 70 random cases, two searches that were at least as thorough as this one differed by over 0.05 eV in five (by up to 1.2 eV, or about 50%), and in a sixth only one of them found a minimum with the molecule whole. So a lower structure is missed in a few per cent or more. In 25 cases, 1.3 to 2 times the area moved the energy by 0.02 eV on average (1%), and 0.19 at most. On ten metallic faces two more held layers moved CO's and O's energies by 0.06 eV on average (2%), and by 0.13 at most."}, "notes": ["This five-layer slab takes a (1×2) distortion of up to 0.5 Å, which is calculated and not a measured one, and an adsorbate can change it.", "The energies here count from a higher, metastable form."], "doubts": ["Some of these results are doubtful; see the notes after them."], "adsorption_energy_eV": {"RPA": -1.69, "r²SCAN+rVV10": -2.07, "rev-vdW-DF2": -1.69, "vdW-DF2": -0.49}, "agreement": "All the methods agree on the sign.", "structure": {"about": "In Å, from the slab's nearest atom, with z along the outward normal.", "cell_ang": [[10.179, 0.0, 0.0], [0.0, 11.095, 0.0], [0.0, 0.0, 28.0]], "adsorbate": ["Hf 0.85 -1.90 2.28", "Cl 3.15 -1.22 2.67", "Cl 1.03 -3.88 3.48", "Cl -1.57 -1.67 2.69", "Cl 0.56 0.69 2.06"], "nearest_atoms_of_the_slab": ["Si 0.00 0.00 0.00", "Ni -1.54 -1.72 0.36", "Ni 3.40 -1.59 0.32", "Ni 0.94 -2.25 -0.12", "Si 2.69 -3.80 -0.03", "Si 2.59 2.77 0.03", "Si -2.45 -3.85 -0.01", "Si 5.11 -0.13 -0.15", "Ni 1.02 1.65 -1.39", "Si 0.16 -4.68 -0.01", "Ni -4.13 -2.23 -0.08", "Si 2.05 -0.57 -1.31"]}, "notes_on_the_results": {"doubts": ["In rev-vdW-DF2 an atom of the slab far from the adsorbate moved by 0.4 Å, so that value may depend on the size of the cell, and compare two forms of the slab."]}, "run_times": ["the RPA on PBEsol's orbitals, in our DFT code, 2 runs (80 to 85 atoms): 229 to 231 s each on one H200.", "the RPA on PBEsol's orbitals, for the free adsorbate, in our DFT code (5 atoms): 23 s on one H100."]}